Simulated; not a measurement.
{"material": "amorphous Zr₆₇W₂₈Al₅", "nominal_atomic_percent": {"Al": 5.0, "W": 28.0, "Zr": 67.0}, "how_its_cells_were_made": "The learned potential PET-MAD-S 1.6 cooled 6 melts of about 100 atoms (starting temperature 2700 to 2900 K) at 29 to 32 K/ps, with its pressure corrected to DFT's, to 45% of their starting temperature, and then to 300 K in a few ps. VASP, in r²SCAN at one k-point, without spin, then relaxed each glass's atoms and volume at 0 K. So fast a quench leaves more disorder than a real glass has, and the composition may really crystallise or unmix.", "cell": "Number 5 of 6. One cell's values scatter about the glass's.", "atoms_in_the_cell": {"Al": 4, "W": 28, "Zr": 66}, "structure": {"method": "A learned potential's quench, relaxed in r²SCAN by VASP.", "cubic_cell_side_angstrom": 12.685, "positions_angstrom": {"Al": [[5.96, 11.95, 5.45], [7.08, 10.04, 0.47], [9.1, 12.04, 10.09], [5.79, 1.86, 8.88]], "W": [[5.68, 6.63, 9.79], [5.48, 7.81, 3.92], [4.02, 6.3, 7.76], [9.63, 8.84, 0.91], [5.82, 4.85, 5.39], [5.22, 8.86, 11.36], [6.37, 7.04, 6.77], [11.72, 8.14, 6.38], [12.29, 8.43, 12.02], [10.37, 11.0, 5.71], [0.27, 0.08, 6.55], [0.69, 7.35, 4.22], [5.01, 8.27, 1.21], [7.6, 8.39, 2.52], [7.52, 2.53, 6.53], [1.63, 11.75, 2.38], [12.32, 10.47, 7.6], [7.94, 6.62, 4.43], [8.41, 4.96, 6.53], [4.95, 5.83, 12.5], [9.24, 7.57, 6.6], [6.45, 4.13, 10.57], [6.12, 4.41, 8.02], [9.21, 11.78, 12.67], [6.69, 0.07, 0.81], [11.35, 2.93, 3.39], [11.34, 0.32, 0.99], [4.91, 11.96, 8.0]], "Zr": [[7.62, 1.46, 11.27], [10.78, 5.69, 4.63], [3.83, 1.0, 1.77], [7.37, 7.12, 12.32], [11.29, 4.09, 10.32], [6.35, 11.39, 10.65], [9.67, 10.05, 8.12], [0.66, 5.01, 5.95], [10.66, 2.8, 5.97], [2.04, 9.29, 0.42], [0.78, 5.66, 12.03], [12.31, 7.36, 1.75], [11.5, 7.84, 9.31], [3.82, 3.54, 3.57], [11.49, 3.65, 0.68], [1.31, 5.75, 8.93], [1.19, 2.44, 11.21], [6.27, 1.46, 3.36], [10.48, 0.43, 7.82], [7.7, 9.67, 5.32], [8.43, 6.23, 9.22], [2.86, 6.51, 1.89], [8.83, 11.19, 2.69], [4.97, 1.77, 6.04], [3.06, 7.18, 11.07], [0.79, 4.74, 2.94], [4.66, 9.42, 5.93], [0.22, 2.77, 8.14], [1.23, 9.35, 9.75], [6.95, 9.16, 8.51], [3.28, 11.32, 10.34], [0.46, 10.25, 4.68], [8.68, 0.55, 4.84], [1.21, 12.23, 12.48], [6.08, 5.55, 2.43], [0.51, 12.66, 9.37], [3.36, 6.3, 4.88], [11.88, 10.45, 1.64], [8.98, 1.65, 1.64], [10.96, 5.44, 7.69], [4.33, 11.07, 0.41], [2.44, 11.1, 7.26], [8.88, 9.23, 10.92], [3.77, 4.1, 10.1], [9.42, 5.98, 1.97], [3.04, 3.82, 0.4], [4.1, 8.95, 8.72], [1.24, 2.13, 5.08], [1.73, 8.12, 6.8], [6.0, 3.02, 0.7], [2.95, 9.21, 3.34], [5.66, 10.76, 2.99], [10.28, 8.6, 3.85], [4.31, 1.22, 11.36], [3.32, 3.88, 6.96], [8.63, 4.19, 12.1], [7.55, 12.45, 7.75], [10.88, 1.33, 11.25], [11.6, 0.13, 3.89], [11.48, 10.84, 11.01], [0.94, 1.83, 1.97], [8.35, 3.7, 3.86], [8.76, 3.02, 8.87], [3.12, 12.38, 4.58], [10.38, 6.49, 11.82], [2.85, 1.31, 8.23]]}}, "density": {"method": "The volume that VASP's r²SCAN gave after the learned potential's quench.", "known_error": "Against 31 measured amorphous metals it was 3% high on average, and its root-mean-square error in a change was 9%.", "g_per_cm3": 9.17}, "resistivity": {"method": "Calculated by the Kubo–Greenwood formula, in r²SCAN without spin, by our plane-wave PAW DFT code, at 500 eV on a shifted 3×3×3 mesh. The formula's delta function is broadened to a half-width of 0.1 eV at 1/e of its height. The conductivity is averaged over the axes. The structure is VASP's relaxed one, with no thermal motion, so the temperature enters only by the Fermi function. Spin–orbit coupling, localisation beyond the cell, and a real sample's impurities, voids and surfaces are left out.", "known_error": "It narrowly missed our bar on 93 measured amorphous metals with under 40% of Mn, Fe and Co. It was about 10% low on average, and the root-mean-square error of the logarithm was 26% (32% among films), against 53% for one constant. By a split made afterwards, the 71 that are based on transition metals give 21% against 28%, with 83% of clearly different pairs in the right order, where our bar is 85%. All ten that measure over 300 µΩ cm came out at 0.4 to 0.7 of that. Only one of the 93 held nitrogen, and none was a boride or phosphide of an early transition metal.", "cautions": ["Some of these results are doubtful; see the notes after them."], "at_300_k_microohm_cm": 149.0, "at_other_broadenings_microohm_cm": {"0.05 eV": 157.0, "0.2 eV": 144.0, "0.4 eV": 137.0}, "notes_on_the_results": {"cautions": ["In this cell, Bragg reflections are stronger than in most of our glasses, and such partial order can lower the resistivity.", "In this cell, the program found no broadening at which the conductivity is level at 300 K.", "Among the checked alloys that were calculated at 100 to 200 µΩ cm, one constant did as well as this method (22%), so a small difference from another such alloy may not be real."]}}, "density_of_states": {"method": "Our sums over the same levels, in r²SCAN without spin, by our plane-wave PAW DFT code, each broadened by exp(−x²/s²) with s = 0.15 eV, and counting both spins.", "known_error": "It wasn't checked against measurements. A measured Sommerfeld coefficient is larger than the bare one, by the electrons' coupling to vibrations and spins.", "at_the_fermi_level_per_ev_and_atom": 0.95}, "run_times": ["r²SCAN ground state and Kubo–Greenwood sums in our DFT code (98 atoms): 346 s on 16 vCPUs (AMD EPYC)."]}